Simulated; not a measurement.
{"material": "amorphous SiO₂/largely crystalline HfO₂ with an oxide layer of 75% Ti and 25% Ho", "family": "dipole layers between amorphous silica and largely crystalline hafnia", "design": {"dopant": "Ho", "codopant": "Ti", "share": 75}, "added_cations_1e14_per_cm2": {"Ho": 1.81, "Ti": 5.44}, "method": "Learned potentials made this structure. NEP89 quenched the two films, and PET-MAD relaxed them, and then, with every mass set to 25 u, melted the middle of the stack at 5000 K, held it at 3200 K for 4.5 ps, cooled it to 1400 K in 9 ps and then to 100 K, and relaxed it. r²SCAN in our DFT code at 500 eV (PAW, Γ point, dipole correction) then relaxed it for up to 12 steps, towards 0.12 eV/Å. Atoms tagged 0 stayed where the potentials put them, and those tagged 2 moved as one body. The undoped stacks' and crystalline oxides' values were calculated beforehand in our DFT code, with the same PAW files. A threshold shift is the vacuum step of a blank, which is the same stack with a layer of HfO₂, less this stack's. The learned potential is poor for open 4f shells, so it melted Y in place of Ho, and only the DFT relaxation tells the two apart. There Ho is trivalent, with its 4f electrons held in the core, so their levels are left out of the gap.", "check_against_measurements": "This method missed its check: for six elements, differences between mean shifts were 0.32 V off, where 0.25 was allowed and predicting no change gives 0.44. That supports a large change's direction, and not its size. The other quantities are unchecked. No measured shift was compared for Ho. Measured with Ti alone, in other stacks: about +0.25 V for 1 nm of its oxide (Maeng et al., Applied Physics Letters 96, 082905, 2010).", "limits": "There is no silicon channel, gate metal or fixed charge, and the layer was put at the interface by hand. The potentials have no explicit long-range electrostatics. PET-MAD's energies favour large dipoles more than r²SCAN's do, so it probably exaggerates differences between layers. The slab's free faces can set its gap. The melt's height is fixed by an assumed volume for each oxide, which the added thickness mostly repeats.", "note": "This is one small glass. Its step scatters from glass to glass by 0.6 to 1.2 V, depending on the layer, so only the mean of many is a prediction. A state's shares are as our DFT code divides it among the atoms, and another division would give other shares.", "caution": "Some of these results are doubtful; see the notes after them.", "zero_of_the_shifts": "The blank only adds HfO₂ to HfO₂, which should shift nothing, yet its vacuum step lies 0.26 ± 0.05 V from that of the stack with no layer, for an unknown cause. So the zero of these shifts is unsure by about that much, and those from the blank were mostly more negative than the measured ones. This layer's mean shift is negative from the blank and positive from the stack with no layer, so the calculation doesn't show which way it moves a threshold.", "threshold_shift_of_all_cells_V": {"mean": -0.212, "standard_error": 0.063, "cells": 127, "mean_from_the_stack_with_no_layer": 0.057}, "r2SCAN": {"vacuum_step_hafnia_less_silica_eV": 0.675, "slab_gap_eV": 2.001, "highest_filled_state_shares": {"Si": 0.0, "O": 0.94, "Hf": 0.05, "Ho": 0.01, "Ti": 0.01}, "lowest_empty_state_shares": {"Si": 0.02, "O": 0.22, "Hf": 0.01, "Ho": 0.0, "Ti": 0.76}, "threshold_shift_V": -2.219, "largest_force_left_eV_per_angstrom": 0.1, "dopants": {"Ho": {"effective_coordination_number": 5.23, "oxygen_bond_angstrom": 2.254, "share_of_its_oxygens_on_Si": 0.27, "share_of_its_oxygens_on_Hf": 0.64}, "Ti": {"effective_coordination_number": 4.05, "oxygen_bond_angstrom": 1.853, "share_of_its_oxygens_on_Si": 0.31, "share_of_its_oxygens_on_Hf": 0.65}}, "Si_O_Si_bridges": 43, "oxygens_on_one_Si": 10, "O_O_bonds": 0}, "structure_from_the_learned_potentials": {"cell_angstrom": [10.5, 10.5, 29.0], "elements": "Si O Si Si Si O O O O Si O O Si O O O O O Si O O Si O O Si Si O Si O Si O O O O Si O O Si O Si O O O Si Si O Si Si Si O Si O O O Si O O O O O O O O Si O O O O O Si O O Hf O Hf O O O O O O Hf O O O Hf Hf O Hf O O Hf Hf Hf O O Hf O Hf O O Hf Hf Hf O Hf O O O Hf O O Hf Hf Hf O O O O O O Hf O O Hf O O O O O O O O O O Hf O O Hf Hf O O O O O Ho Ti O O O Ti O Ti Ti O O O O Ti O Ho O O O Ti O O", "tags": "00001001110001000001110011011001110110111000011011000011100110111100100022121212221221212222211121112112212222112212212112211122222111111211111111111111111111111111111", "positions_angstrom": [[8.664, 9.329, 6.367], [10.185, 8.838, 6.306], [7.684, 6.596, 6.22], [7.259, 2.282, 8.646], [8.21, 8.734, 11.641], [2.057, 10.131, 6.288], [5.978, 1.662, 7.852], [2.763, 5.97, 11.648], [4.998, 7.192, 12.299], [2.817, 2.385, 9.2], [9.453, 3.037, 5.374], [3.985, 9.291, 7.764], [4.941, 5.082, 6.394], [0.943, 7.211, 10.572], [10.035, 4.465, 7.622], [1.264, 8.725, 8.352], [8.048, 9.364, 7.887], [1.68, 3.224, 8.42], [7.469, 8.053, 8.687], [1.846, 9.979, 15.112], [3.369, 7.384, 9.306], [0.974, 8.602, 15.284], [6.226, 5.941, 5.877], [8.746, 0.332, 5.757], [5.283, 4.372, 9.324], [4.317, 5.697, 11.999], [8.416, 2.32, 7.531], [9.545, 0.836, 12.596], [4.19, 3.19, 9.389], [5.539, 1.998, 6.307], [4.389, 0.881, 6.036], [0.064, 5.993, 12.612], [8.42, 7.561, 12.693], [7.364, 1.388, 10.001], [3.386, 0.126, 7.078], [2.334, 1.948, 10.656], [0.555, 4.927, 10.051], [2.026, 5.938, 6.241], [9.285, 9.917, 11.797], [5.116, 8.787, 12.09], [6.792, 3.77, 9.145], [6.88, 1.986, 5.384], [7.811, 8.13, 5.619], [4.512, 8.522, 9.065], [0.859, 4.606, 8.536], [1.394, 3.997, 12.147], [1.449, 2.433, 11.911], [1.22, 8.806, 6.73], [1.167, 5.539, 11.493], [5.164, 5.243, 10.666], [9.922, 4.499, 5.994], [8.8, 5.603, 5.598], [1.813, 5.718, 7.842], [5.887, 7.891, 8.546], [9.711, 6.977, 13.53], [2.249, 1.868, 13.235], [6.711, 9.451, 11.908], [4.932, 5.23, 7.997], [3.539, 5.602, 5.775], [0.002, 1.744, 11.676], [0.3, 1.686, 16.381], [0.9, 5.006, 5.477], [4.618, 9.218, 10.551], [1.795, 7.586, 9.342], [8.06, 8.097, 10.17], [4.428, 4.555, 13.15], [4.967, 3.49, 6.083], [1.839, 7.519, 5.988], [9.013, 6.342, 14.86], [8.409, 1.913, 5.96], [7.998, 6.759, 7.835], [3.024, 1.074, 8.321], [6.258, 5.233, 22.101], [7.37, 3.483, 21.81], [3.007, 0.215, 19.809], [10.091, 10.481, 21.613], [9.013, 8.697, 19.796], [7.7, 1.734, 23.624], [5.357, 1.771, 15.108], [4.891, 1.73, 23.576], [10.09, 3.476, 21.608], [3.594, 10.48, 23.199], [6.792, 7.071, 17.967], [2.122, 10.48, 21.807], [7.371, 10.485, 21.811], [4.151, 2.686, 13.838], [1.006, 1.73, 22.09], [6.436, 5.2, 19.696], [1.008, 8.73, 22.092], [2.449, 8.731, 23.622], [2.449, 1.733, 23.616], [8.846, 3.48, 23.197], [1.008, 5.229, 22.091], [7.631, 3.394, 19.083], [6.982, 1.703, 20.081], [5.666, 8.404, 16.051], [6.259, 8.734, 22.099], [7.445, 9.616, 17.695], [7.958, 6.882, 19.62], [4.043, 1.907, 19.484], [4.842, 10.483, 21.616], [2.981, 7.069, 19.645], [10.417, 5.041, 18.482], [8.845, 10.483, 23.199], [7.702, 5.231, 23.626], [0.073, 8.614, 18.543], [10.143, 1.731, 23.569], [4.892, 5.232, 23.575], [2.12, 6.98, 21.808], [6.255, 1.734, 22.1], [8.034, 1.691, 17.907], [8.862, 5.085, 19.844], [3.594, 6.979, 23.2], [3.592, 3.48, 23.199], [8.042, 0.062, 19.334], [10.089, 6.979, 21.609], [4.892, 8.73, 23.572], [3.906, 8.933, 19.504], [2.449, 5.23, 23.621], [10.077, 0.167, 18.653], [3.788, 5.102, 19.469], [8.848, 6.981, 23.2], [7.702, 8.737, 23.626], [2.298, 0.506, 17.982], [4.139, 2.084, 17.354], [1.584, 6.98, 18.194], [4.841, 6.981, 21.616], [10.144, 5.228, 23.566], [4.841, 3.481, 21.617], [2.121, 3.482, 21.804], [10.144, 8.726, 23.568], [4.885, 0.154, 17.21], [6.503, 8.803, 19.961], [1.466, 8.747, 20.01], [1.497, 1.697, 20.088], [5.474, 8.765, 18.141], [2.37, 3.167, 18.115], [7.37, 6.984, 21.816], [5.489, 10.161, 15.187], [5.409, 5.399, 17.705], [2.043, 7.402, 15.459], [9.446, 6.918, 18.121], [5.706, 3.339, 17.849], [8.477, 4.434, 17.404], [1.34, 5.073, 19.985], [7.872, 8.051, 16.186], [6.668, 1.043, 11.663], [8.03, 1.462, 12.716], [0.853, 5.028, 16.634], [4.199, 7.081, 17.969], [2.318, 6.018, 16.644], [0.082, 8.276, 13.951], [8.101, 4.787, 15.672], [2.874, 3.573, 19.787], [10.177, 0.83, 14.069], [3.772, 4.935, 16.507], [6.482, 5.49, 15.913], [4.652, 9.633, 13.358], [0.68, 1.655, 18.326], [5.237, 1.862, 12.255], [8.556, 1.365, 15.846], [10.111, 3.046, 18.777], [10.359, 8.831, 16.463], [2.947, 2.194, 15.567], [1.417, 1.219, 15.04], [7.428, 10.086, 14.988], [8.145, 3.232, 14.892]]}, "structure_after_r2SCAN": {"cell_angstrom": [10.5, 10.5, 29.0], "elements": "Si O Si Si Si O O O O Si O O Si O O O O O Si O O Si O O Si Si O Si O Si O O O O Si O O Si O Si O O O Si Si O Si Si Si O Si O O O Si O O O O O O O O Si O O O O O Si O O Hf O Hf O O O O O O Hf O O O Hf Hf O Hf O O Hf Hf Hf O O Hf O Hf O O Hf Hf Hf O Hf O O O Hf O O Hf Hf Hf O O O O O O Hf O O Hf O O O O O O O O O O Hf O O Hf Hf O O O O O Ho Ti O O O Ti O Ti Ti O O O O Ti O Ho O O O Ti O O", "tags": "00001001110001000001110011011001110110111000011011000011100110111100100022121212221221212222211121112112212222112212212112211122222111111211111111111111111111111111111", "positions_angstrom": [[8.664, 9.329, 6.367], [10.185, 8.838, 6.306], [7.684, 6.596, 6.22], [7.259, 2.282, 8.646], [8.303, 8.742, 11.585], [2.057, 10.131, 6.288], [5.978, 1.662, 7.852], [2.809, 6.058, 11.657], [5.077, 7.232, 12.272], [2.821, 2.383, 9.2], [9.453, 3.037, 5.374], [3.985, 9.291, 7.764], [4.941, 5.082, 6.394], [0.944, 7.246, 10.604], [10.035, 4.465, 7.622], [1.264, 8.725, 8.352], [8.048, 9.364, 7.887], [1.68, 3.224, 8.42], [7.469, 8.053, 8.687], [2.054, 9.814, 14.926], [3.363, 7.394, 9.301], [1.177, 8.451, 15.123], [6.226, 5.941, 5.877], [8.746, 0.332, 5.757], [5.284, 4.379, 9.33], [4.365, 5.744, 12.002], [8.416, 2.32, 7.531], [9.636, 0.813, 12.526], [4.181, 3.204, 9.389], [5.539, 1.998, 6.307], [4.389, 0.881, 6.036], [0.076, 5.847, 12.56], [8.534, 7.574, 12.637], [7.406, 1.383, 9.983], [3.386, 0.126, 7.078], [2.364, 1.852, 10.623], [0.578, 4.962, 10.038], [2.026, 5.938, 6.241], [9.384, 9.925, 11.668], [5.203, 8.817, 12.047], [6.79, 3.772, 9.128], [6.88, 1.986, 5.384], [7.811, 8.13, 5.619], [4.512, 8.522, 9.065], [0.859, 4.606, 8.536], [1.598, 3.988, 12.031], [1.548, 2.418, 11.892], [1.22, 8.806, 6.73], [1.245, 5.53, 11.477], [5.175, 5.281, 10.644], [9.922, 4.499, 5.994], [8.8, 5.603, 5.598], [1.813, 5.718, 7.842], [5.887, 7.891, 8.546], [9.805, 6.918, 13.448], [2.37, 1.871, 13.194], [6.801, 9.444, 11.825], [4.932, 5.23, 7.997], [3.539, 5.602, 5.775], [0.056, 1.82, 11.669], [0.498, 1.532, 16.232], [0.9, 5.006, 5.477], [4.652, 9.248, 10.524], [1.797, 7.628, 9.384], [8.119, 8.062, 10.136], [4.495, 4.61, 13.135], [4.967, 3.49, 6.083], [1.839, 7.519, 5.988], [9.104, 6.319, 14.78], [8.409, 1.913, 5.96], [7.998, 6.759, 7.835], [3.024, 1.074, 8.321], [6.362, 5.055, 21.914], [7.474, 3.305, 21.624], [3.177, 0.028, 19.683], [10.195, 10.303, 21.426], [9.173, 8.535, 19.635], [7.804, 1.556, 23.438], [5.551, 1.767, 15.031], [4.996, 1.553, 23.39], [10.194, 3.298, 21.422], [3.698, 10.302, 23.013], [6.959, 6.897, 17.706], [2.226, 10.302, 21.621], [7.476, 10.308, 21.624], [4.287, 2.74, 13.895], [1.11, 1.552, 21.903], [6.566, 5.092, 19.515], [1.112, 8.553, 21.905], [2.554, 8.554, 23.435], [2.553, 1.555, 23.429], [8.95, 3.303, 23.011], [1.112, 5.051, 21.904], [7.729, 3.231, 18.932], [7.112, 1.526, 19.909], [5.888, 8.318, 15.837], [6.363, 8.557, 21.912], [7.603, 9.467, 17.591], [8.077, 6.721, 19.43], [4.208, 1.733, 19.388], [4.946, 10.306, 21.43], [3.136, 6.903, 19.48], [10.566, 4.906, 18.3], [8.949, 10.305, 23.012], [7.806, 5.054, 23.44], [0.227, 8.444, 18.386], [10.248, 1.554, 23.382], [4.996, 5.054, 23.388], [2.224, 6.803, 21.622], [6.36, 1.556, 21.913], [8.232, 1.552, 17.782], [9.005, 4.915, 19.646], [3.698, 6.802, 23.014], [3.696, 3.303, 23.013], [8.241, -0.085, 19.197], [10.193, 6.802, 21.422], [4.996, 8.552, 23.385], [4.057, 8.753, 19.291], [2.553, 5.052, 23.434], [10.258, -0.001, 18.458], [3.933, 4.949, 19.302], [8.952, 6.803, 23.013], [7.806, 8.559, 23.439], [2.553, 0.384, 17.817], [4.274, 1.896, 17.287], [1.731, 6.782, 18.033], [4.945, 6.803, 21.429], [10.248, 5.051, 23.379], [4.945, 3.303, 21.43], [2.225, 3.304, 21.617], [10.248, 8.548, 23.381], [5.099, 0.006, 17.083], [6.631, 8.55, 19.782], [1.632, 8.582, 19.826], [1.647, 1.488, 19.919], [5.636, 8.572, 17.956], [2.559, 3.004, 17.985], [7.474, 6.806, 21.629], [5.734, 10.141, 15.117], [5.572, 5.219, 17.486], [2.224, 7.231, 15.292], [9.582, 6.774, 17.933], [5.862, 3.179, 17.768], [8.626, 4.263, 17.236], [1.484, 4.904, 19.812], [8.091, 8.027, 16.06], [6.706, 1.056, 11.661], [8.107, 1.404, 12.679], [1.025, 4.868, 16.447], [4.34, 6.883, 17.754], [2.495, 5.842, 16.48], [0.28, 8.156, 13.787], [8.27, 4.671, 15.521], [3.039, 3.431, 19.666], [10.329, 0.69, 13.956], [3.928, 4.704, 16.285], [6.571, 5.159, 15.694], [4.807, 9.729, 13.284], [0.888, 1.499, 18.171], [5.329, 1.955, 12.231], [8.804, 1.336, 15.734], [10.36, 2.907, 18.552], [10.571, 8.678, 16.303], [3.115, 2.006, 15.49], [1.602, 1.056, 14.908], [7.673, 10.064, 14.922], [8.485, 3.148, 14.693]]}, "notes_on_the_results": {"known_limit": "Where our DFT code holds a lanthanide's 4f shell in the core, it uses pslibrary's PAW files with an added f projector. That projector was set by agreement with VASP, so a repeat in VASP isn't wholly independent. "}, "run_times": ["melt and quench of 2 cells with the learned potential PET-MAD, 64 runs (167 atoms): 1,998 to 6,622 s each on 4 vCPUs (AMD EPYC, Intel Xeon).", "r²SCAN relaxation in our DFT code, 128 runs (167 atoms): 124 to 1,223 s each on 16 vCPUs (AMD EPYC, Intel Xeon).", "HSE06 single point in our DFT code, 4 runs (167 atoms): 518 to 1,206 s each on 16 vCPUs (AMD EPYC, Intel Xeon)."]}